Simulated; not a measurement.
{"formula": "InGa3N4", "space_group": "Cm", "property": "elastic stiffness", "method": {"name": "r²SCAN, from the stresses under strains of about 1% with the atoms relaxed, at 0 K", "program": "dft", "known_error": "In our tests of r²SCAN on semiconductors and insulators without moments, the bulk modulus was typically 6% from the measured one (167 crystals), and the shear modulus 4%, mostly too high (57)."}, "notes": ["The constants are the independent ones, in Voigt's notation, with x along a and y in the plane of a and b.", "The first three moduli are a polycrystal's, as Hill's means of Reuss's and Voigt's bounds, and they give the sound speeds and the Debye temperature. The hydrostatic bulk modulus is a single crystal's, in the limit of zero pressure. The minimum conductivity is Cahill's estimate of what vibrations alone would carry in the same solid fully disordered, at high temperature, and isn't the crystal's.", "An elastically stable crystal can still have unstable vibrations.", "The remaining notes are on the crystal's structure and ground state.", "The gap in r²SCAN is typically 20 to 30% too narrow, by our tests."], "structure": {"cell": {"a": 12.063, "b": 3.266, "c": 5.681, "beta": 117.8}, "sites": [["In", "2a", 0, 0, 0], ["Ga", "2a", 0.2459, 0, 0.5812], ["Ga", "2a", 0.4981, 0, 0.5038], ["Ga", "2a", 0.7542, 0, 0.0913], ["N", "2a", 0.1994, 0, 0.1997], ["N", "2a", 0.4265, 0, 0.7427], ["N", "2a", 0.6864, 0, 0.6925], ["N", "2a", 0.9374, 0, 0.2919]], "relaxed_in": "r²SCAN", "starting_structure": "an ordered model of a disordered alloy, made by putting other elements into a structure from the Materials Project or the Crystallography Open Database and relaxing it with the learned potential PET-OMat"}, "values": {"bulk_modulus_GPa": 177, "shear_modulus_GPa": 91.9, "young_modulus_GPa": 235, "poisson_ratio": 0.28, "elastically_stable": true, "elastic_constants_GPa": {"C11": 315, "C12": 100, "C13": 123, "C22": 310, "C23": 116, "C33": 295, "C44": 88.3, "C55": 102, "C66": 81.6, "C15": 24.7, "C25": -10.6, "C35": -7.8, "C46": -5.2}, "density_g_per_cm3": 6.37, "hydrostatic_bulk_modulus_GPa": 177, "bulk_modulus_bounds_GPa": [177, 177], "shear_modulus_bounds_GPa": [90.7, 93.1], "universal_anisotropy_index": 0.13, "bulk_over_shear_modulus": 1.93, "young_moduli_along_x_y_z_GPa": [245, 253, 224], "linear_compressibilities_along_x_y_z_per_TPa": [1.84, 1.93, 1.86], "longitudinal_sound_speed_km_per_s": 6.86, "transverse_sound_speed_km_per_s": 3.8, "mean_sound_speed_km_per_s": 4.23, "debye_temperature_K": 545, "minimum_lattice_thermal_conductivity_W_per_m_K": 1.5}, "ground_state": {"method": "r²SCAN", "program": "dft", "energy_above_hull_meV_per_atom": 55, "magnetic_order": "none"}, "run_times": {"this_property": ["r²SCAN relaxation in a fixed cell for the elastic constants, 9 runs (8 atoms, 200 k-points): from 13 s (2 steps) to 1.9 min (4 steps) on 4 vCPUs, summing to 5.6 min."]}}